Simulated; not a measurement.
{"formula": "Ba3Au3Zn2", "space_group": "Cmcm", "property": "orbital make-up of the electronic states", "method": {"name": "r²SCAN, with Löwdin's projections of the states", "program": "our DFT code", "known_error": "In our tests on 61 crystals, our DFT code and VASP agreed within 0.05 eV on a centre and 1 point on a share nine times in ten, but another choice of orbitals often changes a share by 10 to 60% of itself, and typically moves a centre by 0.1 eV, or by 0.3 for an early metal's d and 0.7 for a metal's p."}, "notes": ["Our DFT code projects the states on free atoms' orbitals, made orthogonal by Löwdin's method, and our own script averages over energy, so counts and shares are approximate.", "A shell's centre is the mean energy of the middle 80% of its filled states, over all its element's atoms, and its marks are the means around their 10% and 90% points. Its count includes its share of the bonds, so a formally empty shell has one too.", "In our tests against measurement (in arXiv:1505.05245 and arXiv:2007.11150), r²SCAN put the d states of Zn and Cd 1.6 to 3.2 eV too high.", "Energies are from the Fermi level, and states are counted down to −12 eV, or −17 for Ba 5p and Zn 3d. A shell may have gaps between its marks, so its centre is a mean and needn't be a level. Weight in a distant band can pull a mark far out, and the centre too.", "Densities of states are of both spins, and are converged to about 5%, except beside narrow peaks and in dips. Those at the Fermi level are averaged over about 0.1 eV, so beside a steep edge they take in its tail.", "The empty d shell of Ba is projected on for the shares, and not for the counts.", "The d shell of Ba is wide enough to take in part of the neighbours' states, so its weight at the Fermi level can be too high.", "These states are calculated without spin–orbit coupling, which would split Au 5d and Ba 5p."], "caution": "Some of these results are doubtful; see the notes after them.", "structure": {"cell": {"a": 4.625, "b": 12.026, "c": 17.039}, "sites": [["Ba", "4c", 0, 0.0824, 0.25], ["Ba", "8f", 0, 0.3741, 0.092], ["Au", "4c", 0, 0.7815, 0.25], ["Au", "8f", 0, 0.0924, 0.0559], ["Zn", "8f", 0, 0.334, 0.6134]], "relaxed_in": "r²SCAN", "starting_structure": "a calculated one from the Alexandria database"}, "values": {"filled_shells": {"Ba 5p": {"electrons_per_atom": 6.0, "centre_eV": -14.17, "lower_mark_eV": -14.4, "upper_mark_eV": -14.0}, "Au 5d": {"electrons_per_atom": 9.8, "centre_eV": -4.64, "lower_mark_eV": -5.5, "upper_mark_eV": -4.1}, "Zn 3d": {"electrons_per_atom": 10.0, "centre_eV": -7.62, "lower_mark_eV": -7.7, "upper_mark_eV": -7.4}}, "states_at_the_fermi_level_per_eV_per_atom": 0.67, "mean_states_per_eV_per_atom_in_ranges_from_the_fermi_level": {"−1.5 to 0 eV": 0.35, "−0.3 to 0 eV": 0.57, "0 to 0.3 eV": 0.75, "0 to 1.5 eV": 0.82}, "shares_at_the_fermi_level_percent": {"Ba 5d": 53, "Au 5d": 3, "the rest": 44}, "states_at_the_fermi_level_per_eV_per_atom_of_its_element": {"Ba 5d": 0.95, "Au 5d": 0.047, "Zn 3d": 0.005}}, "ground_state": {"method": "r²SCAN", "program": "our DFT code", "energy_above_hull_meV_per_atom": 26, "magnetic_order": "none"}, "notes_on_the_results": {"notes": ["Within 1.5 eV of the Fermi level the density of states, per eV and atom and averaged over about 0.1 eV, is highest (1.06) at +1.15 eV. Within 1.5 eV of the Fermi level it is lowest (0.17) at −1.30 eV.", "The rest of the states lies in shells that aren't named, such as most elements' outer s, or in no orbital, as between the atoms. At the Fermi level it is so large that the named shells are a poor description. Most metals' empty p shells aren't projected on, so their neighbours' counts and shares take in part of that weight."]}, "run_times": {"this_property": ["Our DFT code, r²SCAN single point with density of states, 2 runs (16 atoms, 192 k-points, 900-point k-mesh for the density of states): 88 s to 1.7 min each on 16 vCPUs (AMD EPYC).", "Of these, the runs added for the analysis of the shells (methods run: r²SCAN) used 27 vCPU-minutes.", "Of these, the runs added for the analysis of the Fermi level (methods run: r²SCAN) used 23 vCPU-minutes.", "A calculation may also rest on runs that weren't added for it."]}}